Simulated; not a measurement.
{"formula": "YTeF", "space_group": "P4/nmm", "property": "Bader charges", "method": {"name": "r²SCAN, with Bader's analysis of the density", "program": "our DFT code", "known_error": "In our tests on over 100 crystals, our DFT code's and VASP's mean charges of an element differed by 0.01 e in the median, and by about 0.3 e at most, in perchlorates, where our DFT code's match a calculation with all the electrons."}, "notes": ["A Bader charge is not an oxidation state: in a salt it's usually smaller, and in an alloy it also counts how the atoms share the space.", "Our own script averages the atoms' charges, and gives any maximum of the density on a bond between two like atoms of a non-metal or metalloid to those atoms.", "The values leave out spin–orbit coupling.", "The remaining notes are on the crystal's structure and ground state.", "The gap in r²SCAN is typically 20 to 30% too narrow, by our tests.", "With spin–orbit coupling a gap in r²SCAN is usually too narrow, so it needn't be nearer the real one than the gap without."], "caution": "The crystal's structure or ground state is in some doubt; see the notes after the results.", "values": {"mean_charges_e": {"Y": 2.04, "Te": -1.17, "F": -0.87}, "mean_basin_volumes_Å3": {"Y": 14.5, "Te": 42.4, "F": 12.4}}, "structure": {"origin_choice": 2, "cell": {"a": 3.892, "c": 9.146}, "sites": [["Y", "2c", 0.25, 0.25, 0.1624], ["Te", "2c", 0.25, 0.25, 0.6824], ["F", "2a", 0.75, 0.25, 0]], "relaxed_in": "r²SCAN", "starting_structure": "a calculated one from the Alexandria database"}, "ground_state": {"method": "r²SCAN", "program": "our DFT code", "energy_above_hull_meV_per_atom": 98, "magnetic_order": "none"}, "notes_on_the_results": {"notes": ["The remaining notes are on the crystal's structure and ground state.", "The crystal's relaxation moved far from the starting structure.", "Another structure of this formula, one built by analogy in space group P2_1/m, lies 49 meV per atom below the crystal."]}, "run_times": {"this_property": ["Our DFT code, r²SCAN single point with Bader charges (6 atoms, 256 k-points): 8 s on 4 vCPUs (AMD EPYC)."]}}